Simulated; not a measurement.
{"formula": "VOF3", "space_group": "Pm", "property": "band gap", "method": {"name": "HSE06, without phonons or spin–orbit coupling, but for the values that name the coupling", "program": "dft"}, "notes": ["HSE06's band edges were sought on its k-mesh, at points where the ground state's bands lie at or near their edges, and where its own levels pointed to a narrower gap. So a place that symmetry doesn't fix is usually taken from those bands, and is only rough.", "Coordinates of k are in the reciprocal axes of the conventional cell."], "values": {"band_gap_eV": 4.73, "gap_type": "indirect", "valence_top_at": "zone-boundary point k = (0.5, 0, −0.5)", "conduction_bottom_at": "near k = (0, 0.5, 0.33)", "least_direct_gap_eV": 4.78, "least_direct_gap_at": "zone-boundary point k = (0.5, 0, −0.5)", "band_gap_with_spin_orbit_eV": 4.73}, "structure": {"cell": {"a": 5.537, "b": 7.855, "c": 5.546, "beta": 93.13}, "sites": [["V", "1a", 0, 0, 0], ["V", "1a", 0.4913, 0, 0.5563], ["V", "1b", 0.1156, 0.5, 0.4513], ["V", "1b", 0.6146, 0.5, 0.9514], ["O", "1a", 0.2952, 0, 0.7557], ["O", "1a", 0.7923, 0, 0.7869], ["O", "1b", 0.3181, 0.5, 0.2654], ["O", "1b", 0.8131, 0.5, 0.7612], ["F", "1a", 0.3174, 0, 0.2785], ["F", "1a", 0.8322, 0, 0.2562], ["F", "1b", 0.3337, 0.5, 0.7508], ["F", "1b", 0.8385, 0.5, 0.2462], ["F", "2c", 0.0744, 0.2863, 0.5206], ["F", "2c", 0.0866, 0.2126, 0.0146], ["F", "2c", 0.577, 0.2113, 0.5224], ["F", "2c", 0.5777, 0.2865, 0.0241]], "relaxed_in": "r²SCAN+rVV10", "starting_structure": "a calculated one from the Materials Project"}, "ground_state": {"method": "r²SCAN+rVV10", "program": "dft", "energy_above_hull_meV_per_atom": 19, "band_gap_eV": 3.24, "magnetic_order": "none"}, "notes_on_the_results": {"notes": ["Spin–orbit coupling doesn't change the gap in r²SCAN on this structure, and so is taken not to change HSE06's.", "The remaining notes are on the crystal's structure and ground state.", "The crystal's relaxation began in space group P1 with 20 atoms in the primitive cell, and ended within 0.03 Å of the higher symmetry of space group Pm.", "The crystal lies 19 meV per atom above another structure of this formula, one from our own calculations in space group P2_1/c."], "on_the_method": {"known_error": "In our tests on 35 oxides of early transition metals to which it gave over 4 eV, HSE06's gap was always wider than the measured one, mostly an edge of absorption, by 1.0 eV on average."}}, "run_times": {"this_property": ["HSE06 single point with band energies (20 atoms, 24 k-points, bands at 5 k-points): 22 s on 16 vCPUs (Intel Xeon).", "r²SCAN single point (20 atoms, 36 k-points): 8 s on 4 vCPUs (AMD EPYC).", "r²SCAN single point (20 atoms, 150 k-points): 15 s on 16 vCPUs (Intel Xeon).", "r²SCAN single point with band energies (20 atoms, 36 k-points, bands at 102 k-points): 12 s on 16 vCPUs (AMD EPYC).", "r²SCAN single point with band energies (20 atoms, 36 k-points, bands at 33 k-points): 12 s on 4 vCPUs (AMD EPYC).", "r²SCAN+SOC single point with band energies (20 atoms, 36 k-points, with a search for the band edges over many further k-points): 58 s on 16 vCPUs (Intel Xeon).", "Together these used 30 vCPU-minutes.", "Of these, the runs added for a study of the band edges with spin–orbit coupling (methods run: r²SCAN, r²SCAN+SOC) used 24 vCPU-minutes.", "A calculation may also rest on runs that weren't added for it."]}}